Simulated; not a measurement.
{"step": "CH3NCH2* → CH3NCH* + H*", "face": "HfN(100)", "about": "Part of a network of reactions for the thermal atomic layer deposition of HfN on itself. The slab was cut from the crystal at rev-vdW-DF2's lattice (a = 4.529 Å), and is 6.9 Å thick, with its lowest 50% of atoms held and Hf and N outermost. In rev-vdW-DF2 it had the lowest surface energy of 6 endings with the film's own formula, of 6 low-index faces that aren't polar, each in its smallest cell. In rev-vdW-DF2's tests of this slab with Cl, CO and an adatom, a finer k-mesh than the energies' moved an energy of adsorption by up to 0.02 eV (1.1%), a wider cell (where the site was the same) by 0.01 eV (0.6%), and more held layers by 0.07 eV (3.0%), where the percentages are of those energies' mean size. Its low work function can bring the program's warning of density in the vacuum, but 7.5 Å more vacuum moved the energies of NH₃, NH₂ and Br by at most 0.001 eV (0.1% of their binding). Vibrations are taken on a rigid slab, so by the reduced mass the stretch of a bond to one of its N, other than H's, can be a quarter or more too low.", "method": "Plane-wave PAW DFT in our DFT code. rev-vdW-DF2 made the structures and vibrations, from starts that learned potentials proposed, and r²SCAN+rVV10, optB88-vdW and RPBE are single points on those structures. optB88-vdW is close kin to rev-vdW-DF2, so their agreement shows little, and RPBE has no dispersion, so it binds large fragments too weakly. A star marks what is adsorbed. Each fragment is alone in its cell on a clean face, where a film that grows is crowded and rough. Energies are electronic, with no zero-point energy unless they say so. The slab is Hf40N40, with its lowest 40 atoms held, in a cell of 1.03 nm² by 25 Å, with a dipole correction. Its k-mesh is 2×2 shifted for structures and 3×3 for energies, which are extrapolated from a Gaussian smearing of 0.2 eV. Each energy had a search for lower electronic states. rev-vdW-DF2's also tested for a magnet, and the other methods have spin only where it found one. Wavenumbers are with the slab held still, so by the reduced mass the stretch of a bond to one of its atoms is too low, by up to about half where that atom is much the lighter. Reactants and products are each at their lowest found, and apart, from runs that aren't among those timed here. Free molecules and solids were relaxed in rev-vdW-DF2 too, in cells and meshes of their own, and each method has one cutoff for them and the slab. Atoms count as bonded within 1.22 times the sum of their covalent radii plus 0.1 Å, and hollows of different stacking aren't told apart.", "search": "The learned potential PET-MAD began 18 scans and 40 guesses with the bonds half made, and refined the lowest, which it also tried at 24 other places. Another learned potential climbed from 32 copies of the lowest tops. DFT tried 1 of the lowest paths, and a lower one may exist. Moves between sites and conformers are taken to be faster than the step. One calculator jumped between all these structures, which is the likely cause of any warning on its trajectory's energy.", "known_errors": ["Against 15 barriers of small molecules on Ru, Rh, Ir and NiAl, derived from measurements (three are those of functionals that match molecular beams, one of them RPBE), the mean absolute error was 0.41 eV (46% of the mean size) in rev-vdW-DF2, 0.50 (55%) in r²SCAN+rVV10, 0.35 (39%) in optB88-vdW and 0.16 (18%) in RPBE. On average rev-vdW-DF2 put the 7 from the gas 0.56 eV (77%) too low, the 5 splittings on the surface 0.29 eV (31%) too low and the 3 recombinations 0.28 eV (22%) too high. In rev-vdW-DF2, 29 differences between them of over 0.2 eV (0.87 on average) were 58% off, and 86% had the right sign. So rev-vdW-DF2 missed our pass mark (0.2 eV and 25%, with differences under 50% off and 85% right in sign). RPBE met it. Trends between faces are barely tested. No measured case had a halogen, a precursor or a large ligand, or was on Mo or a silicide.", "A random 162 steps were searched again on PET-MAD alone, about three times as hard and from another seed. In rev-vdW-DF2 its top was over 0.1 eV lower (about 14% of a typical barrier) in 24, and that much higher in 11. Only 10 of the lower ones were converged saddles that lead to the products, and those were at most 0.5 eV lower.", "As a test of the program alone, VASP made r²SCAN+rVV10 single points on the same structures for 1099 steps of smaller fragments without spin. Its barriers differed from our DFT code's by a mean 0.004 eV (0.6% of their mean size), and by at most 0.03."], "outcome": "The top is a saddle that was converged on DFT's forces, with a negative curvature along its mode. DFT relaxations from its two sides gave the structures before and after it. Those could stop at 0.05 eV/Å, so either may be a shelf and no true minimum.", "top_above_the_reactants_eV": {"rev-vdW-DF2": 0.7, "r²SCAN+rVV10": 0.77, "optB88-vdW": 0.72, "RPBE": 0.82, "range": "0.12 eV, 16% of their mean size (0.07 eV without RPBE)"}, "top_above_the_free_molecule_eV": {"rev-vdW-DF2": -1.27, "r²SCAN+rVV10": -1.67, "optB88-vdW": -1.43, "RPBE": -0.52, "range": "1.15 eV, 94% of their mean size (0.40 eV without RPBE)", "signs": "agree"}, "reaction_energy_eV": {"rev-vdW-DF2": 0.15, "r²SCAN+rVV10": 0.14, "optB88-vdW": 0.09, "RPBE": 0.15, "range": "0.06 eV, 45% of their mean size (0.06 eV without RPBE)", "signs": "agree"}, "rates": {"about": "By transition-state theory, at kT/h over the highest in free energy of the top and the two sides, with no tunnelling, diffusion or count of equivalent paths. Where two fragments meet, a constant is per site, and is to be multiplied by both coverages. The adsorbate's atoms vibrate harmonically on a rigid slab, with imaginary modes and those under 50 cm⁻¹ raised to that, which understates the entropy of what is loosely bound.", "°C": [200, 300, 400], "forward": {"rev-vdW-DF2_zero_point_change_to_the_top_eV": -0.13, "rev-vdW-DF2_prefactor_over_the_top_at_300_°C_per_s": "6.8e+12", "log10_rate_constant_per_s": {"rev-vdW-DF2": [6.7, 7.8, 8.6], "r²SCAN+rVV10": [6.0, 7.3, 8.1], "optB88-vdW": [6.6, 7.7, 8.5], "RPBE": [5.4, 6.7, 7.7], "range": [1.3, 1.1, 0.9], "range_without_RPBE": [0.7, 0.5, 0.5]}}, "backward": {"rev-vdW-DF2_zero_point_change_to_the_top_eV": -0.02, "rev-vdW-DF2_prefactor_over_the_top_at_300_°C_per_s": "5.8e+12", "log10_rate_constant_per_s": {"rev-vdW-DF2": [7.1, 8.1, 8.8], "r²SCAN+rVV10": [6.3, 7.5, 8.3], "optB88-vdW": [6.3, 7.5, 8.3], "RPBE": [5.8, 7.0, 7.9], "range": [1.3, 1.1, 0.9], "range_without_RPBE": [0.8, 0.6, 0.5]}}, "from_the_gas": {"about": "Of an ideal gas that is trapped at every collision, and then either leaves or takes this step, on 15 sites a nm².", "collisions_per_site_and_s_at_10_Pa": [12000.0, 11000.0, 10000.0], "log10_chance_per_collision": {"rev-vdW-DF2": [0.0, 0.0, 0.0], "r²SCAN+rVV10": [0.0, 0.0, 0.0], "optB88-vdW": [0.0, 0.0, 0.0], "RPBE": [0.0, 0.0, -0.1], "range": [0.0, 0.0, 0.1], "range_without_RPBE": [0.0, 0.0, 0.0]}}}, "in_rev-vdW-DF2": {"apart": {"CH3NCH2*": "C to 1 Hf; N to 1 Hf", "CH3NCH*": "C to 1 Hf; N to 1 Hf", "H*": "H to 1 Hf"}, "along_the_path": {"before": {"eV_against_the_top_on_the_structures_mesh": -0.71, "parting_C1–H3_Å": 1.12, "bonded": "C to 1 Hf; N to 1 Hf"}, "top": {"eV_against_the_top_on_the_structures_mesh": 0.0, "parting_C1–H3_Å": 1.69, "bonded": "C to 1 Hf; H to 1 Hf; N to 1 Hf"}, "after": {"eV_against_the_top_on_the_structures_mesh": -0.61, "parting_C1–H3_Å": 3.41, "bonded": "C to 1 Hf; H to 1 Hf; N to 1 Hf"}}, "at_the_top": {"bonds_to_the_slab_Å": {"C1–Hf(s)": [2.28], "H3–Hf(s)": [2.13], "N4–Hf(s)": [2.23]}, "own_bonds_Å": {"C1–H2": 1.11, "C1–N4": 1.34, "N4–C5": 1.46, "C5–H6": 1.1, "C5–H7": 1.1, "C5–H8": 1.11}, "bader_charge_e": -1.14, "bader_charges_e": {"C1": 0.15, "H2": -0.01, "H3": -0.35, "N4": -1.22, "C5": 0.33, "H6": -0.01, "H7": -0.0, "H8": -0.02}, "work_function_eV": {"clean": 2.87, "with_it": 2.99}, "d_band_centre_of_the_bonded_atoms_when_clean_eV": 1.44, "largest_move_of_a_slab_atom_Å": 0.3, "wavenumbers_cm-1": "679i 68 126 159 189 227 353 400 611 781 885 952 1050 1081 1112 1267 1319 1399 1425 1435 2860 2868 2935 2977", "structure_Å": "C1 0.00 0.00 2.18; H2 -0.42 -0.09 3.20; H3 -1.17 1.10 1.65; N4 1.26 0.46 2.13; C5 1.85 1.07 3.32; H6 2.95 0.98 3.30; H7 1.47 0.58 4.24; H8 1.60 2.14 3.38; Hf(s) -0.97 -0.39 0.15; Hf(s) 2.05 0.57 0.05"}}, "notes": ["No barrier was sought between the gas and its adsorbed state."], "run_times": ["a search for a fragment's poses with the learned potential PET-MAD (88 atoms): 685 s on 16 vCPUs (Intel Xeon).", "a search for a step's saddles with the learned potential PET-MAD (88 atoms): 1,165 s on 16 vCPUs (AMD EPYC).", "rev-vdW-DF2 search for a saddle and its ends in our DFT code, with the learned potential PET-MAD choosing the steps (88 atoms): 688 s on 16 vCPUs (AMD EPYC).", "rev-vdW-DF2 relaxation of a slab in our DFT code (80 atoms): 41 s on 16 vCPUs (AMD EPYC).", "rev-vdW-DF2 single point on a slab in our DFT code, with a search for lower electronic states, 3 runs (80 to 88 atoms): 50 to 1,487 s each on 16 vCPUs (AMD EPYC, Intel Xeon).", "r²SCAN+rVV10 single point on a slab in our DFT code, with a search for lower electronic states, 2 runs (80 to 88 atoms): 185 to 662 s each on 16 vCPUs (AMD EPYC, Intel Xeon).", "optB88-vdW single point on a slab in our DFT code, with a search for lower electronic states, 2 runs (80 to 88 atoms): 68 to 92 s each on 16 vCPUs (AMD EPYC).", "RPBE single point on a slab in our DFT code, with a search for lower electronic states, 2 runs (80 to 88 atoms): 60 to 163 s each on 16 vCPUs (AMD EPYC, Intel Xeon).", "searches for saddles and their ends with a learned potential, and not DFT (88 atoms): 25 s on one shared H100.", "rev-vdW-DF2 force constants of an adsorbate by finite differences in our DFT code, 2 runs (88 atoms): 994 to 1,116 s each on 16 vCPUs (Intel Xeon)."]}